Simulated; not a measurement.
{"formula": "LaAg3Al2", "space_group": "Cmcm", "property": "plasma frequency and Fermi velocity", "method": {"name": "r²SCAN", "program": "The DFT code and BoltzTraP2 26.3.1", "known_error": "In our tests on 28 metals, its plasma frequencies missed the measured ones by 13% in the median and were mostly too high, most of all in the magnets Fe and FeSn, at 1.7 and 2.6 times the measured."}, "notes": ["BoltzTraP2 interpolated the bands from 368 irreducible k-points. The sums over the Fermi surface are at 300 K, without spin–orbit coupling. The plasma frequency is Drude's, unscreened. All electrons are taken to have one mean free path λ, which isn't calculated. Correlations that make electrons heavier are left out."], "values": {"plasma_frequency_eV": 3.5, "rms_fermi_velocity_1e5_m_per_s": 4.77, "resistivity_times_mean_free_path_1e-16_ohm_m2": 20.3, "lowest_plasma_frequency_eV": 3.25, "highest_plasma_frequency_eV": 3.83, "resistivity_times_mean_free_path_along_best_axis_1e-16_ohm_m2": 16.3, "resistivity_times_mean_free_path_along_worst_axis_1e-16_ohm_m2": 24.4}, "structure": {"cell": {"a": 10.427, "b": 8.737, "c": 5.453}, "sites": [["La", "4c", 0, 0.1844, 0.25], ["Ag", "4c", 0, 0.5565, 0.25], ["Ag", "8g", 0.1854, 0.7801, 0.25], ["Al", "8e", 0.2853, 0, 0]], "relaxed_in": "r²SCAN", "starting_structure": "a calculated one from the Alexandria database"}, "ground_state": {"method": "r²SCAN", "program": "dft", "energy_above_hull_meV_per_atom": 49, "magnetic_order": "none"}, "notes_on_the_results": {"notes": ["The plasma frequency is 3.83 eV along a, 3.38 along b and 3.25 along c, with a root mean square of 3.50. On their own k-mesh, these sums have 0.42 states per eV and atom at the Fermi level.", "The resistivity times λ is 16.3 × 10⁻¹⁶ Ω m² along a, 22.2 along b and 24.4 along c, with a harmonic mean of 20.3.", "The remaining notes are on the crystal's structure and ground state.", "The crystal lies 49 meV per atom above another structure of this formula, one from the Materials Project in space group Cmmm."]}, "run_times": {"this_property": ["r²SCAN single point with band energies, 5 runs (12 atoms, 192 k-points): from 11 s (bands at 58 k-points) to 38 s (bands at 368 k-points) on 16 vCPUs (Intel Xeon), summing to 2.2 min.", "BoltzTraP2, band interpolation and Boltzmann transport, 3 runs (12 atoms): from 3 s (6 bands, 155 irreducible k-points) to 5 s (7 bands, 58 irreducible k-points) on 4 vCPUs (Intel Xeon), summing to 12 s.", "Together these used 36 vCPU-minutes."]}}